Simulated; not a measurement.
{"formula": "Sr2Mg6Al", "space_group": "C2/m", "property": "relaxed structure and formation energy", "method": {"name": "r²SCAN", "program": "dft", "known_error": "On alloys and other crystals with few anions or none in our tests, it missed measured formation enthalpies by 0.05 eV per atom and volumes by 1.5% on average. Its competing phases and elements may have used any of our builds. Put on one zero, their energies agreed within 0.13 meV per atom in nine of ten, but about one magnetic run in fifty ended in another state."}, "notes": ["A learned potential took the relaxation's first steps, and DFT finished it. No distortion of lower symmetry was looked for, except any that an order of spins or orbitals brings, so the crystal may be unstable against one.", "The hull is built from a list of measured and predicted phases of these elements, in the same method. Most of those were relaxed by a learned potential and then loosely by DFT, which in a few left the potential's cell as it was.", "The states at the Fermi level are averaged over about 0.1 eV.", "A label such as Mg1 counts that element's sites, in the structure's order.", "The formation energy is relative to fcc Sr (ferromagnetic in r²SCAN, unlike the real metal; the moments lower that metal by about 8 meV per Sr atom), hcp Mg and fcc Al.", "Our list of phases has no other structure of this formula, so none was compared."], "values": {"formation_energy_eV_per_atom": -0.051, "energy_above_hull_meV_per_atom": 65, "cohesive_energy_eV_per_atom": 1.99, "band_gap_eV": 0.0, "states_at_fermi_level_per_eV_per_atom": 0.44, "unenhanced_sommerfeld_coefficient_mJ_per_K2_per_mol_of_atoms": 1.04, "density_g_per_cm3": 2.31, "volume_Å3_per_atom": 27.78, "magnetic_order": "none", "dimensions_of_bonding": 3, "is_polar": false, "nearest_neighbours_Å": {"Mg–Al": 2.81, "Mg–Mg": 2.96, "Sr–Mg": 3.52}, "neighbours": {"Sr": "11 Mg at 3.52 to 4.10 Å, 3 Al (1 at 3.57 and 2 at 3.86 Å) and 3 Sr (1 at 3.94 and 2 at 4.07 Å)", "Mg1": "1 Al at 2.81 Å, 6 Mg (2 at 2.96 and 4 at 3.13 Å) and 3 Sr (1 at 3.52 and 2 at 3.61 Å)", "Mg2": "7 Mg at 2.96 to 3.52 Å, 1 Al at 3.20 Å and 4 Sr at 3.53 to 4.10 Å", "Al": "6 Mg (2 at 2.81 and 4 at 3.20 Å, the nearest two 180° apart) and 6 Sr (2 at 3.57 and 4 at 3.86 Å) [icosahedron]"}, "lowest_mixture_of_other_formulas": [{"formula": "Sr6Mg23", "space_group": "Fm-3m", "share_of_atoms": 0.777, "formation_energy_eV_per_atom": -0.082, "structure_is_from": "the Materials Project"}, {"formula": "SrAl2", "space_group": "Imma", "share_of_atoms": 0.167, "formation_energy_eV_per_atom": -0.3, "structure_is_from": "the Materials Project"}, {"formula": "Sr2Mg17", "space_group": "P6_3/mmc", "share_of_atoms": 0.057, "formation_energy_eV_per_atom": -0.053, "structure_is_from": "the Materials Project"}], "energy_above_that_mixture_meV_per_atom": 65}, "structure": {"cell": {"a": 10.529, "b": 6.647, "c": 7.203, "beta": 97.38}, "sites": [["Sr", "4i", 0.3397, 0, 0.1143], ["Mg", "4i", 0.1346, 0, 0.6871], ["Mg", "8j", 0.1128, 0.2649, 0.355], ["Al", "2a", 0, 0, 0]], "relaxed_in": "r²SCAN", "before_relaxation": {"source": "a calculated one from the Alexandria database", "space_group": "C2/m", "cell": {"a": 10.76, "b": 6.763, "c": 6.983, "beta": 97.35}, "sites": [["Sr", "4i", 0.3378, 0, 0.1245], ["Mg", "4i", 0.1398, 0, 0.6853], ["Mg", "8j", 0.1091, 0.2687, 0.3501], ["Al", "2a", 0, 0, 0]]}}, "notes_on_the_results": {"notes": ["No moments survive from a start with parallel spins."]}, "run_times": {"relaxation_and_ground_state": ["The learned potential PET-MAD, first guess at the structure, which DFT may not use (9 atoms): 14 s on 4 vCPUs (AMD EPYC).", "r²SCAN single point, 2 runs (9 atoms): 8 s (144 k-points, light settings) and 19 s (48 k-points, spin-polarised) on 4 vCPUs (AMD EPYC).", "r²SCAN single point, 2 runs (9 atoms): 8 s (144 k-points, spin-polarised, light settings) and 9 s (384 k-points) on 16 vCPUs (AMD EPYC).", "r²SCAN relaxation, 2 runs (9 atoms, 4 steps): 10 s (180 k-points) and 16 s (384 k-points) on 16 vCPUs (AMD EPYC).", "r²SCAN single point with band energies (9 atoms, 192 k-points, bands at 264 k-points): 11 s on 16 vCPUs (AMD EPYC).", "Together these used 17 vCPU-minutes."]}}